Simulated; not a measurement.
{"formula": "Cs2Ti(BO3)2", "space_group": "R-3m", "property": "refractive index and optical absorption", "method": {"name": "r²SCAN by independent particles, moved to HSE06's gap, without excitons, local fields, phonons or spin–orbit coupling", "program": "dft", "known_error": "In our tests on 54 crystals with direct gaps over 1.2 eV, it missed the refractive index measured below the gap by 3% on average, while Abbe numbers were about a quarter too high, and absorption near the edge was often only half the measured."}, "notes": ["Local fields would lower the index and the absorption most for light polarised perpendicular to its layers. In our tests on four layered semiconductors, that index less the one within the layers was 0.2 to 0.6 too high, so a large birefringence may be half the real one, and a small one many times too small or of the wrong sign.", "The onsets share the error of HSE06's gap. In our tests on 25 oxides of early transition metals to which it gave 2 to 4 eV, HSE06 missed the measured gap, mostly an edge of absorption, by 0.4 eV on average, and was usually too wide.", "The remaining notes are on the crystal's structure and ground state.", "The gap in r²SCAN is typically 20 to 30% too narrow, by our tests."], "values": {"refractive_index_at_long_wavelengths": 1.81, "electronic_permittivity": 3.29, "refractive_index_at_589_nm": 1.85, "refractive_index_at_589_nm_by_polarisation": {"across c": 1.89, "along c": 1.77}, "birefringence_at_long_wavelengths": 0.11, "birefringence_at_589_nm": 0.124, "abbe_number": 27, "onset_of_direct_absorption_at_1_per_μm_eV": 4.39, "onset_above_band_gap_eV": 0.71, "onset_of_direct_absorption_at_10_per_μm_eV": 4.67, "direct_absorption_at_589_nm_per_μm": 0, "efficiency_of_an_ideal_solar_cell_0.5_μm_thick_by_direct_absorption_percent": 0.0}, "structure": {"cell": {"a": 5.18, "c": 22.191}, "sites": [["Cs", "6c", 0, 0, 0.2199], ["Ti", "3a", 0, 0, 0], ["B", "6c", 0, 0, 0.3817], ["O", "18h", 0.1536, 0.8464, 0.6158]], "relaxed_in": "r²SCAN", "starting_structure": "a guess, made by putting other elements into a structure that a learned potential had relaxed, and scaling its cell"}, "ground_state": {"method": "r²SCAN", "program": "dft", "energy_above_hull_meV_per_atom": 52, "magnetic_order": "none"}, "notes_on_the_results": {"notes": ["Every transition is moved up by 1.29 eV, which makes the least direct gap 3.67 eV, as in HSE06. That is also its band gap.", "The transition across r²SCAN's least direct gap, at Γ, is forbidden or nearly so: its Kane energy 2|p|²/m is under 0.01 eV. The first transition at that point whose mean Kane energy is 1 eV or more lies 0.99 eV higher.", "Direct absorption that is under 1 per μm, but can still matter in a thick piece, begins at the least direct gap of 3.67 eV.", "The polarisations' onsets lie close together: their spread, from where one reaches 1 per μm to where all do, is 0.07 eV.", "Up to 11 eV, the mean ε₂, smoothed by 0.1 eV, has 5 peaks, of which the lowest in energy and the most prominent are 3.7 at 5.5 eV, 2.1 at 8.3 eV, 2.2 at 9.0 eV and 2.6 at 10.6 eV."]}, "run_times": {"this_property": ["HSE06 single point with band energies (11 atoms, 49 k-points, bands at 3 k-points): 15 s on 16 vCPUs (Intel Xeon).", "r²SCAN single point with independent-particle optics (11 atoms, 108 k-points, 78 bands, k·p interpolation between the k-points): 45 s on 4 vCPUs (Intel Xeon).", "r²SCAN single point with independent-particle optics (11 atoms, 108 k-points, 1 k-point for the optics, 22 empty bands): 15 s on 4 vCPUs (Intel Xeon).", "Together these used 8.0 vCPU-minutes."]}}